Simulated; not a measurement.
{"formula": "SrCa3Ir", "space_group": "C2/m", "property": "electric field gradients and quadrupole couplings", "method": {"name": "r²SCAN", "program": "dft", "known_error": "These runs use's own PAW data, which differ from the ground state's."}, "notes": ["The gradients are for atoms at rest. Vzz is the tensor's principal value of largest size. A coupling is the size of eQVzz/h, for the isotope's tabulated quadrupole moment Q (Stone, IAEA, INDC(NDS)-0833, 2021). A site's number counts its element's sites in the structure's order.", "Spin–orbit coupling is left out, which can move the gradients at and beside Ir. In our tests it moved some heavy elements' by next to nothing, and Bi's in Bi₂Se₃ by over half."], "caution": "Some of these results are doubtful; see the notes after them.", "structure": {"cell": {"a": 12.513, "b": 9.052, "c": 8.411, "beta": 131.89}, "sites": [["Sr", "4i", 0.0535, 0, 0.3506], ["Ca", "4i", 0.4477, 0, 0.7626], ["Ca", "8j", 0.2408, 0.3028, 0.8045], ["Ir", "4i", 0.2562, 0, 0.8873]], "relaxed_in": "r²SCAN", "starting_structure": "a calculated one from the Alexandria database"}, "values": {"sites": {"Sr": {"Vzz_1e21_V_per_m2": -4.11, "asymmetry": 0.03, "isotope": "87Sr", "quadrupole_coupling_size_MHz": 30.3, "highest_NQR_line_MHz": 5.05}, "Ca1": {"Vzz_1e21_V_per_m2": -2.2, "asymmetry": 0.21, "isotope": "43Ca", "quadrupole_coupling_size_MHz": 2.17, "highest_NQR_line_MHz": 0.463}, "Ca2": {"Vzz_1e21_V_per_m2": -2.57, "asymmetry": 0.37, "isotope": "43Ca", "quadrupole_coupling_size_MHz": 2.54, "highest_NQR_line_MHz": 0.536}, "Ir": {"Vzz_1e21_V_per_m2": -10.6, "asymmetry": 0.08, "Vzz_axis": "along c", "isotope": "191Ir", "quadrupole_coupling_size_MHz": 209, "highest_NQR_line_MHz": 104}}}, "ground_state": {"method": "r²SCAN", "program": "dft", "energy_above_hull_meV_per_atom": null, "magnetic_order": null}, "notes_on_the_results": {"notes": ["By Löwdin's projections in the DFT code, Ir's d orbitals hold 8.41 electrons, and dxy + dx²−y² − (dxz + dyz)/2 − dz² is −0.03, with z along the axis of Vzz. These counts move charge from anions to cations, so they compare only between sites with like neighbours, and to about 0.03 electron. A positive imbalance makes Vzz more positive, but uneven p orbitals, which aren't counted, often outweigh it.", "The gradient at Ir is less sure than the known error says.", "At Sr, Ca1 and Ca2, a coarser mesh of k-points may change the gradient by up to a quarter, or by 0.04 × 10²¹ V/m² where it is small.", "The remaining notes are on the crystal's structure and ground state.", "We don't give the energy above the hull, which is in doubt."]}, "run_times": {"this_property": ["r²SCAN single point with electric field gradients (10 atoms, 1,210 k-points): 2.0 min on 16 vCPUs (Intel Xeon).", "r²SCAN single point with electric field gradients on a coarser k-mesh as a check (10 atoms, 576 k-points): 2.6 min on 4 vCPUs (Intel Xeon).", "r²SCAN single point (10 atoms, 256 k-points): 17 s on 16 vCPUs (AMD EPYC).", "Together these used 47 vCPU-minutes."]}}